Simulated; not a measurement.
{"formula": "PCl5", "space_group": "C2/m", "property": "electric field gradients and quadrupole couplings", "method": {"name": "r²SCAN+rVV10", "program": "dft", "known_error": "In our tests on 74 crystals, 83 quadrupole couplings of various elements lay typically 10% from the measured ones, and within 25% four times in five, though small ones can be far off."}, "notes": ["The gradients are for atoms at rest. Vzz is the tensor's principal value of largest size. A coupling is the size of eQVzz/h, for the isotope's tabulated quadrupole moment Q (Stone, IAEA, INDC(NDS)-0833, 2021). A site's number counts its element's sites in the structure's order.", "The remaining notes are on the crystal's structure and ground state.", "In a crystal of molecules, the gap in r²SCAN+rVV10 was typically 35 to 45% narrower than by G₀W₀ in our tests."], "caution": "Some of these results are doubtful; see the notes after them.", "values": {"sites": {"P1": {"Vzz_1e21_V_per_m2": 0.25, "asymmetry": 0.07}, "P2": {"Vzz_1e21_V_per_m2": -0.62, "asymmetry": 0.83}, "Cl1": {"Vzz_1e21_V_per_m2": -3.1, "asymmetry": 0.19, "Vzz_axis": "at 90° to its shortest bond (to Cl)", "isotope": "35Cl", "quadrupole_coupling_size_MHz": 6.13, "highest_NQR_line_MHz": 3.08}, "Cl2": {"Vzz_1e21_V_per_m2": 29.9, "asymmetry": 0.02, "Vzz_axis": "towards a neighbouring P", "isotope": "35Cl", "quadrupole_coupling_size_MHz": 59.1, "highest_NQR_line_MHz": 29.6}, "Cl3": {"Vzz_1e21_V_per_m2": 32.4, "asymmetry": 0.02, "Vzz_axis": "towards a neighbouring P", "isotope": "35Cl", "quadrupole_coupling_size_MHz": 64.0, "highest_NQR_line_MHz": 32.0}, "Cl4": {"Vzz_1e21_V_per_m2": 32.1, "asymmetry": 0.0, "Vzz_axis": "towards a neighbouring P", "isotope": "35Cl", "quadrupole_coupling_size_MHz": 63.4, "highest_NQR_line_MHz": 31.7}, "Cl5": {"Vzz_1e21_V_per_m2": 30.4, "asymmetry": 0.0, "Vzz_axis": "towards a neighbouring P", "isotope": "35Cl", "quadrupole_coupling_size_MHz": 60.1, "highest_NQR_line_MHz": 30.1}, "Cl6": {"Vzz_1e21_V_per_m2": 32.9, "asymmetry": 0.01, "Vzz_axis": "towards a neighbouring P", "isotope": "35Cl", "quadrupole_coupling_size_MHz": 65.1, "highest_NQR_line_MHz": 32.5}}}, "structure": {"cell": {"a": 14.754, "b": 8.207, "c": 8.745, "beta": 122.63}, "sites": [["P", "2a", 0, 0, 0], ["P", "4i", 0.2356, 0, 0.7182], ["Cl", "2d", 0, 0.5, 0.5], ["Cl", "4i", 0.1629, 0, 0.0626], ["Cl", "4i", 0.2943, 0, 0.5636], ["Cl", "4i", 0.3561, 0, 0.9722], ["Cl", "8j", 0.0425, 0.1855, 0.2019], ["Cl", "8j", 0.1472, 0.1954, 0.6661]], "relaxed_in": "r²SCAN+rVV10", "starting_structure": "a calculated one from the Materials Project"}, "ground_state": {"method": "r²SCAN+rVV10", "program": "dft", "energy_above_hull_meV_per_atom": 0, "magnetic_order": "none"}, "notes_on_the_results": {"notes": ["By Löwdin's projections, Cl3's p orbital along the axis of Vzz holds 1.34 electrons, and the two across it 1.89 each on average; Cl4's p orbital along the axis of Vzz holds 1.34 electrons, and the two across it 1.88 each on average; Cl6's p orbital along the axis of Vzz holds 1.33 electrons, and the two across it 1.88 each on average. These counts move charge from anions to cations, so they compare only between sites with like neighbours, and to about 0.03 electron. In our tests such counts followed large changes of a gradient, but not always those of about 10%.", "Where the asymmetry is near 1, Vzz's sign and axis say little."]}, "run_times": {"this_property": ["r²SCAN+rVV10 single point with electric field gradients (18 atoms, 100 k-points): 12 s on 16 vCPUs (AMD EPYC).", "r²SCAN+rVV10 single point (18 atoms, 100 k-points): 19 s on 16 vCPUs (AMD EPYC).", "Together these used 8.3 vCPU-minutes."]}}